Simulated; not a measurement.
{"formula": "Mo15S19", "space_group": "P6_3/m", "property": "dilute substitutional solute", "of": {"solute": "Mn"}, "method": {"name": "r²SCAN supercell, relaxed in a fixed cell and corrected for its strain", "program": "dft", "known_error": "In pure non-magnetic metals, plain r²SCAN missed 22 measured heats of solution by 0.13 eV on average and up to 0.5, 32 changes of volume by 0.6 Å³ and up to 3.8, with transition metals' the worst, and 18 bindings with a vacancy by 0.07 eV and up to 0.2, and all three heats at saturation were 0.3 to 0.7 eV too high; no compound was checked; no magnet was checked in this functional."}, "notes": ["An element's sites are numbered in the order in which the structure lists them."], "caution": "Some of these results are doubtful; see the notes after them.", "values": {"replaces": "S", "site": ["S", "4e", 0, 0, 0.1598], "heat_of_solution_from_its_element_eV": -0.09, "chemical_potential_of_the_replaced_atom_for_that_heat_from_its_element_eV": -1.47, "heat_of_solution_at_saturation_eV": 0.68, "change_of_volume_Å3_per_solute_atom": -0.9, "solute_moment_μB": 4.2}, "structure": {"cell": {"a": 9.248, "c": 19.111}, "sites": [["Mo", "6h", 0.161, 0.5053, 0.25], ["Mo", "12i", 0.0157, 0.1738, 0.0632], ["Mo", "12i", 0.1733, 0.6814, 0.1302], ["S", "4e", 0, 0, 0.1598], ["S", "4f", "1/3", "2/3", 0.0337], ["S", "6h", 0.0392, 0.6896, 0.25], ["S", "12i", 0.0158, 0.3793, 0.1434], ["S", "12i", 0.0264, 0.3147, 0.5468]], "relaxed_in": "r²SCAN", "starting_structure": "a measured one from the Crystallography Open Database"}, "ground_state": {"method": "r²SCAN", "program": "dft", "energy_above_hull_meV_per_atom": 73, "magnetic_order": "ferromagnetic", "kind_of_order_is_decided_in_this_method": false}, "notes_on_the_results": {"notes": ["One atom of Mn took the place of one of S or Mo in a ferromagnetic supercell of 68 atoms that repeats every 9.2 Å, and the atoms were relaxed in the fixed cell. Each of eight unlike sites was calculated.", "Its heat of solution on S1 is −0.09 eV, counted from antiferromagnetic δ-Mn (space group Im-3m, lower in r²SCAN than its usual form), so dissolving it gives off heat. By these energies the host lies above a mixture of other phases, and so can't grow in equilibrium. The conditions that those would set stand in for its growth, with a chemical potential, counted from the element at 0 K, of −1.47 eV for S. The heat would be −0.02 eV on Mo2, 0.04 eV on S4, 0.05 eV on Mo1, 0.18 eV on Mo3, 0.42 eV on S5, 0.53 eV on S3 and 0.72 eV on S2. At saturation the heat on S1 is 0.68 eV, with chemical potentials, counted from the elements at 0 K, of −0.77 eV for Mn and −1.47 eV for S, in equilibrium with elemental Mo, solid MoS₂ from the Materials Project and solid MnS from the Materials Project. The higher the heat at saturation, the less dissolves. The host lies 73 meV per atom above its competing phases of other formulas, and is taken as level with them for the chemical potentials, which is a convention: setting them by the host and some of those phases could move a heat by many times that much.", "With the Mn on S1, relaxing moves the nearest atoms: 3 Mo by 0.09 Å outwards on average. The Mn ends 2.55 Å off the site, and as nearest neighbours has 5 S at 2.41 to 2.76 Å and 1 Mo at 2.81 Å. By the cell's stress and the host's bulk modulus, each atom of Mn would shrink the crystal by 0.9 Å³, or 4% of a mean atom's volume. The Mn has a moment of 4.17 μB. A real solute's may fluctuate or be screened, which this calculation can't show, and its size and heat depend on it. The cell has a net moment of 4.51 μB, along the solute's.", "On Mo2 the Mn would change the volume by +0.1 Å³, has a moment of 2.85 μB, and has 5 S at 2.29 to 2.38 Å and 4 Mo at 2.79 to 2.95 Å. On S4 it would change the volume by +1.8 Å³, ends 2.97 Å off the site, has a moment of 4.05 μB, and has 5 S at 2.35 to 2.72 Å. On Mo1 it would change the volume by −1.0 Å³, has a moment of 2.08 μB, and has 4 S at 2.28 to 2.31 Å and 6 Mo at 2.74 to 2.77 Å. On Mo3 it would change the volume by +2.4 Å³, has a moment of 2.98 μB, and has 5 S at 2.31 to 2.42 Å and 4 Mo at 2.85 to 2.94 Å.", "No site between the atoms was calculated. Each cell was relaxed again after the Mn had been pushed 0.3 Å off its place, so that no symmetry could hold it. That lowered the cell's energy by 0.18 eV for the lone Mn on S1 and 0.45 eV for the lone Mn on S2, and the results above are for those forms. A lower form may still have been missed. Zero-point motion and the entropy of vibrations are left out.", "The real host may have no moments, and any that they induce on the solute would then be false too.", "The remaining notes are on the crystal's structure and ground state.", "The magnetic order is undecided, since the lowest states are too close to rank with confidence. DFT often gives a metal weak moments that the real one lacks, so this one's may not be real."]}, "run_times": {"this_property": ["Choice of a supercell: 1 s on 16 vCPUs (AMD EPYC).", "r²SCAN single point, 42 runs (68 atoms): from 46 s (18 k-points, spin-polarised) to 75 min (147 k-points, spin-polarised) on 16 vCPUs, summing to 5.8 h.", "r²SCAN single point, 3 runs (68 atoms, 147 k-points, spin-polarised): 14 to 25 min each on 32 vCPUs, summing to 59 min.", "r²SCAN relaxation in a fixed cell, 36 runs (68 atoms, 18 k-points, spin-polarised): from 1.8 min (5 steps) to 12 min (24 steps) on 16 vCPUs, summing to 3.3 h.", "Together these used 177 vCPU-hours.", "Its runs, timed or not, include those on the perfect crystal, but not any shared ones behind its elements' energies and its competing phases."]}}